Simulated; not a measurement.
{"formula": "ZrWO4", "space_group": "I4_1/amd", "property": "relaxed structure and formation energy", "method": {"name": "r²SCAN+U (U = 3 eV on W)", "program": "dft", "known_error": "On oxides and halides with a U in our tests, it missed measured formation enthalpies by 0.03 eV per atom and volumes by 1% on average. Its competing phases and elements may have used any of our builds. Put on one zero, their energies agreed within 0.13 meV per atom in nine of ten, but about one magnetic run in fifty ended in another state."}, "notes": ["A learned potential took the relaxation's first steps, and DFT finished it. No distortion of lower symmetry was looked for, except any that an order of spins or orbitals brings, so the crystal may be unstable against one.", "The values with spin–orbit coupling rest on a further run, with no atom moved and the spins started along c. All the others leave it out.", "The hull is built from a list of measured and predicted phases of these elements, in the same method. Most of those were relaxed by a learned potential and then loosely by DFT, which in a few left the potential's cell as it was.", "The energies of the metals with a U, and of O₂, F₂ and Cl₂, each have a shift that is fitted to measured formation enthalpies.", "The formation energy is relative to ω-Zr (not its usual form), W's fitted energy and O₂'s fitted energy.", "Our list of phases has no other structure of this formula, so none was compared.", "The formation energy isn't corrected for spin–orbit coupling.", "The gap in r²SCAN+U may be too narrow, but a U on Mo or W can also open a gap in a crystal that is really a metal.", "The magnetic orders were compared without spin–orbit coupling, which is strong on W, and can change which is lowest.", "r²SCAN+U can choose the wrong magnetic order, or give one to a crystal that really has none."], "caution": "Some of these results are doubtful; see the notes after them.", "values": {"formation_energy_eV_per_atom": -2.873, "energy_above_hull_meV_per_atom": 42, "band_gap_eV": 2.74, "gap_is_direct": false, "least_direct_gap_eV": 3.07, "density_g_per_cm3": 8.87, "volume_Å3_per_atom": 10.58, "magnetic_order": "ferromagnetic", "kind_of_order_is_decided_in_this_method": true, "net_moment_μB_per_formula_unit": 2.0, "band_gap_with_spin_orbit_eV": 2.74, "dimensions_of_bonding": 3, "is_polar": false, "nearest_neighbours_Å": {"W–O": 2.16, "Zr–O": 2.19}, "neighbours": {"Zr": "8 O at 2.19 Å [ZrO₈ cube]", "W": "8 O at 2.16 Å [WO₈ cube]", "O": "2 W at 2.16 Å and 2 Zr at 2.19 Å"}, "shortest_distances_of_other_pairs_Å": {"Zr–W": 3.55, "Zr–Zr": 3.55, "W–W": 3.55}, "lowest_mixture_of_other_formulas": [{"formula": "WO2", "space_group": "P4_2/mnm", "share_of_atoms": 0.5, "formation_energy_eV_per_atom": -1.988, "structure_is_from": "the Materials Project"}, {"formula": "ZrO2", "space_group": "P2_1/c", "share_of_atoms": 0.5, "formation_energy_eV_per_atom": -3.841, "structure_is_from": "the Materials Project"}], "energy_above_that_mixture_meV_per_atom": 42}, "structure": {"origin_choice": 2, "cell": {"a": 5.026, "c": 10.055}, "sites": [["Zr", "4a", 0, 0.75, 0.125], ["W", "4b", 0, 0.25, 0.375], ["O", "16f", 0.2561, 0, 0]], "relaxed_in": "r²SCAN+U (U = 3 eV on W)", "before_relaxation": {"source": "a calculated one from the Alexandria database", "space_group": "I4_1/amd", "origin_choice": 2, "cell": {"a": 5.106, "c": 10.212}, "sites": [["Zr", "4a", 0, 0.75, 0.125], ["W", "4b", 0, 0.25, 0.375], ["O", "16f", 0.2547, 0, 0]]}}, "notes_on_the_results": {"notes": ["Through its 8 O, Zr shares edges with 4 Zr and 8 W. Through its 8 O, W shares edges with 8 Zr and 4 W.", "Occupations of the d shells' natural orbitals, out of 1 for each spin, with U = 3 eV on W: W, majority 0.99 × 2, 0.31 × 2, 0.30 and minority 0.27 × 3, 0.10 × 2.", "The electrons with a U may settle in several states, and this is the lowest that a search found in this cell.", "The band gap is indirect, from a point near k = (0.49, 0, 0.44) to a point near k = (0.01, 0, 0.74). Both edges of the gap belong to the majority spin. The least direct gap within one spin lies at a point near k = (0.02, 0, 0.76). Here k is in the reciprocal axes of the conventional cell.", "A U works against bonds between atoms of Mo or W, and favours moments in their place. In our tests the U stretched the Mo–Mo pairs of four halides 0.6 to 0.7 Å beyond their measured lengths, which r²SCAN alone missed by 0.2 to 0.3. It stretched two other crystals' by 0.2, and left several as they were. In this crystal, atoms of Mo or W have moments, and their polyhedra share edges or faces. Not all such neighbours really bond. But if these do, their moments, their couplings and the gap may be false, and a form with shorter bonds may be more stable. An oxide may also seem much more stable than it is: of 36 with such moments, the U lowered the energy above the hull in 28, and by over 100 meV per atom in 11."]}, "run_times": {"relaxation_and_ground_state": ["The learned potential PET-MAD, first guess at the structure, which DFT may not use (12 atoms): 16 s on 4 vCPUs (Intel Xeon).", "r²SCAN+U single point, 10 runs: from 5 s (12 atoms, 75 k-points, light settings) to 20 s (24 atoms, 64 k-points, spin-polarised, light settings) on 4 vCPUs (AMD EPYC), summing to 93 s.", "r²SCAN+U single point, 4 runs (24 atoms, spin-polarised): from 8 s (64 k-points, light settings) to 16 s (144 k-points) on 16 vCPUs (AMD EPYC), summing to 45 s.", "r²SCAN+U search for the lowest filling of the orbitals, 2 runs (12 atoms, 16 k-points, spin-polarised, light settings): 4 to 5 s each on 4 vCPUs (AMD EPYC).", "r²SCAN+U relaxation (12 atoms, 75 k-points, spin-polarised, 6 steps): 14 s on 4 vCPUs (AMD EPYC).", "r²SCAN+U single point with band energies, 3 runs (12 atoms, 288 k-points, spin-polarised): from 7 s (bands at 53 k-points) to 10 s (bands at 55 k-points) on 16 vCPUs, summing to 25 s.", "r²SCAN+U single point with band energies (12 atoms, 75 k-points, bands at 18 k-points, spin-polarised): 12 s on 4 vCPUs (AMD EPYC).", "r²SCAN+U+SOC single point with band energies (12 atoms, 75 k-points, bands at 18 k-points): 19 s on 16 vCPUs (AMD EPYC).", "Together these used 33 vCPU-minutes."]}}